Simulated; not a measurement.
{"formula": "Ca2Pt2GaGe3", "space_group": "Cm", "property": "relaxed structure and formation energy", "method": {"name": "r²SCAN", "program": "dft", "known_error": "On alloys and other crystals with few anions or none in our tests, it missed measured formation enthalpies by 0.05 eV per atom and volumes by 1.5% on average. Its competing phases and elements may have used any of our builds. Put on one zero, their energies agreed within 0.13 meV per atom in nine of ten, but about one magnetic run in fifty ended in another state."}, "notes": ["A learned potential took the relaxation's first steps, and DFT finished it. No distortion of lower symmetry was looked for, except any that an order of spins or orbitals brings, so the crystal may be unstable against one.", "The values with spin–orbit coupling rest on a further run, with no atom moved. All the others leave it out.", "The hull is built from a list of measured and predicted phases of these elements, in the same method. Most of those were relaxed by a learned potential and then loosely by DFT, which in a few left the potential's cell as it was.", "In our tests the cohesive energies of 22 transition metals missed by 0.4 eV per atom on average, and a compound carries its elements' errors in proportion.", "The states at the Fermi level are averaged over about 0.1 eV.", "A label such as Ca1 counts that element's sites, in the structure's order.", "The formation energy is relative to fcc Ca, fcc Pt, α-Ga and diamond Ge.", "Our list of phases has no other structure of this formula, so none was compared."], "structure": {"cell": {"a": 10.488, "b": 4.279, "c": 6.776, "beta": 91.13}, "sites": [["Ca", "2a", 0, 0, 0], ["Ca", "2a", 0.1562, 0, 0.4993], ["Pt", "2a", 0.2802, 0, 0.9968], ["Pt", "2a", 0.8763, 0, 0.5056], ["Ga", "2a", 0.4362, 0, 0.3037], ["Ge", "2a", 0.4418, 0, 0.6998], ["Ge", "2a", 0.7143, 0, 0.8004], ["Ge", "2a", 0.7194, 0, 0.2007]], "relaxed_in": "r²SCAN", "before_relaxation": {"source": "a calculated one from the Open Quantum Materials Database", "space_group": "Cm", "cell": {"a": 10.644, "b": 4.255, "c": 6.938, "beta": 91.03}, "sites": [["Ca", "2a", 0, 0, 0], ["Ca", "2a", 0.1479, 0, 0.4999], ["Pt", "2a", 0.2782, 0, 0.9951], ["Pt", "2a", 0.8698, 0, 0.5035], ["Ga", "2a", 0.4287, 0, 0.3003], ["Ge", "2a", 0.4353, 0, 0.7002], ["Ge", "2a", 0.7164, 0, 0.7975], ["Ge", "2a", 0.7175, 0, 0.2012]]}}, "values": {"formation_energy_eV_per_atom": -0.759, "energy_above_hull_meV_per_atom": 54, "cohesive_energy_eV_per_atom": 4.51, "band_gap_eV": 0.0, "states_at_fermi_level_per_eV_per_atom": 0.34, "unenhanced_sommerfeld_coefficient_mJ_per_K2_per_mol_of_atoms": 0.81, "density_g_per_cm3": 8.28, "volume_Å3_per_atom": 19.0, "magnetic_order": "none", "formation_energy_with_spin_orbit_eV_per_atom": -0.75, "band_gap_with_spin_orbit_eV": 0.0, "states_at_fermi_level_with_spin_orbit_per_eV_per_atom": 0.34, "dimensions_of_bonding": 3, "is_polar": true, "nearest_neighbours_Å": {"Pt–Ge": 2.6, "Pt–Ga": 2.62, "Ca–Pt": 2.94}, "neighbours": {"Ca1": "3 Pt (1 at 2.94 and 2 at 3.14 Å), 8 Ge at 3.01 to 3.41 Å, 2 Ga at 3.05 Å and 2 Ca at 3.73 and 3.80 Å [2 more Pt at 3.57 to 3.69 Å]", "Ca2": "3 Pt (1 at 2.94 and 2 at 3.15 Å), 7 Ge at 3.01 to 3.41 Å, 3 Ga (1 at 3.25 and 2 at 3.40 Å) and 2 Ca at 3.73 and 3.80 Å [2 more Pt at 3.59 to 3.67 Å]", "Pt1": "5 Ge (2 at 2.61, 2 at 2.63 and 1 at 2.66 Å), 1 Ga at 2.62 Å and 3 Ca (1 at 2.94 and 2 at 3.14 Å)", "Pt2": "4 Ge (2 at 2.60, 1 at 2.62 and 1 at 2.65 Å), 2 Ga at 2.62 Å and 3 Ca (1 at 2.94 and 2 at 3.15 Å)", "Ga": "3 Pt at 2.62 Å, 4 Ge (1 at 2.68, 1 at 3.06 and 2 at 3.19 Å) and 5 Ca (2 at 3.05, 1 at 3.25 and 2 at 3.40 Å)", "Ge1": "3 Pt (2 at 2.60 and 1 at 2.66 Å), 1 Ga at 2.68 Å, 3 Ge (1 at 2.93 and 2 at 3.29 Å) and 5 Ca (2 at 3.01, 1 at 3.26 and 2 at 3.41 Å)", "Ge2": "3 Pt (2 at 2.61 and 1 at 2.65 Å), 2 Ge at 2.71 and 2.93 Å and 5 Ca (2 at 3.01, 1 at 3.26 and 2 at 3.40 Å) [2 more Ge at 3.29 Å]", "Ge3": "3 Pt (1 at 2.62 and 2 at 2.63 Å), 1 Ge at 2.71 Å, 5 Ca (2 at 3.03, 1 at 3.27 and 2 at 3.41 Å) and 3 Ga (1 at 3.06 and 2 at 3.19 Å)"}, "lowest_mixture_of_other_formulas": [{"formula": "CaPtGe2", "space_group": "Immm", "share_of_atoms": 0.6, "formation_energy_eV_per_atom": -0.787, "structure_is_from": "the Materials Project"}, {"formula": "Ca2Pt3Ga5", "space_group": "Ibam", "share_of_atoms": 0.25, "formation_energy_eV_per_atom": -0.875, "structure_is_by_analogy": true}, {"formula": "Ca2PtGe3", "space_group": "P6/mmm", "share_of_atoms": 0.15, "formation_energy_eV_per_atom": -0.817, "structure_is_from": "OQMD"}], "energy_above_that_mixture_meV_per_atom": 54}, "notes_on_the_results": {"notes": ["No lower state came from starting with parallel or opposed spins."]}, "run_times": {"relaxation_and_ground_state": ["The learned potential PET-MAD, first guess at the structure, which DFT may not use (8 atoms): 11 s on 4 vCPUs (AMD EPYC).", "r²SCAN single point, 8 runs (8 atoms): from 15 s (225 k-points, light settings) to 28 s (225 k-points, spin-polarised, light settings) on 4 vCPUs (AMD EPYC), summing to 2.8 min.", "r²SCAN single point, 5 runs: from 12 s to 23 s (both of those: 16 atoms, 120 k-points, spin-polarised, light settings) on 16 vCPUs (AMD EPYC), summing to 88 s.", "r²SCAN relaxation, 2 runs (8 atoms): 13 s (288 k-points, 7 steps) and 29 s (576 k-points, 6 steps) on 16 vCPUs (AMD EPYC).", "r²SCAN single point with band energies (8 atoms, 288 k-points, bands at 396 k-points): 19 s on 16 vCPUs (AMD EPYC).", "r²SCAN single point with density of states (8 atoms, 144 k-points, 1,152-point k-mesh for the density of states): 18 s on 16 vCPUs (AMD EPYC).", "r²SCAN+SOC single point with density of states (8 atoms, 144 k-points, 1,152-point k-mesh for the density of states): 42 s on 16 vCPUs (AMD EPYC).", "Together these used 68 vCPU-minutes."]}}